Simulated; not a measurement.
{"formula": "BaAl3Si", "space_group": "I4mm", "property": "optical response and colour of a metal", "method": {"name": "r²SCAN", "program": "dft", "known_error": "In our tests on 21 metals, its reflectance near 633 nm missed the measured one by 4 percentage points in the median, but by 19 to 28 in copper, TiN and AuAl₂, and in an earlier test by 38 in VN."}, "notes": ["The spectrum is that of independent particles, without local fields or spin–orbit coupling. The free electrons' damping isn't calculated, but taken as 0.1 eV. The transitions between bands are smeared by 0.1 eV, and their lifetimes, which would smooth peaks and dips, are left out.", "A reflectance is a flat surface's at normal incidence, and the colour is that of its mirror reflection in daylight. They and ε are means over polarisations. The film is free-standing and has that mean ε, and the sunlight is AM1.5G. The sphere is far smaller than the wavelength, and a value for a range is a mean over photon energy.", "The lowest plasmon is taken as the first energy at which ε₁ rises through zero with an ε₂ under 2, or under 5 if that zero is sharp. The strongest peak of energy loss can lie far higher. Over 8 eV ε₁ often grazes zero, so the plasmon can be many eV wide, and another zero could have counted. Its energy hasn't been tested against measurement."], "structure": {"cell": {"a": 4.579, "c": 10.721}, "sites": [["Ba", "2a", 0, 0, 0], ["Al", "2a", 0, 0, 0.3755], ["Al", "4b", 0, 0.5, 0.2451], ["Si", "2a", 0, 0, 0.621]], "relaxed_in": "r²SCAN", "starting_structure": "a calculated one from the Alexandria database"}, "values": {"unscreened_plasma_energy_of_free_electrons_eV": 4.29, "least_unscreened_plasma_energy_over_polarisations_eV": 2.68, "polarisation_of_plasmon_and_onset": "across c", "lowest_plasmon_eV": 12.41, "interband_onset_eV": null, "reflectance_percent": {"450 nm": 61, "550 nm": 57, "633 nm": 57, "650 nm": 57}, "permittivity_at_633_nm": {"ε1": 6.2, "ε2": 27}, "interband_ε2": {"0.5 eV": 31, "0.75 eV": 32, "1 eV": 26, "1.25 eV": 24, "1.5 eV": 22, "2 eV": 27, "3 eV": 18, "5 eV": 4.8}, "colour_CIELAB": {"L*": 81, "a*": 0, "b*": -3, "C*": 3}, "sunlight_absorbed_by_an_opaque_piece_percent": 42, "daylight_through_a_10_nm_film_percent": 16, "width_of_hyperbolic_range_eV": 0.0, "absorption_of_a_small_sphere_in_water_um2_per_um3": {"400 to 700 nm": 11, "700 to 1350 nm": 4.4}, "mean_interband_ε2_from_800_to_2500_nm": 27}, "ground_state": {"method": "r²SCAN", "program": "dft", "energy_above_hull_meV_per_atom": 48, "magnetic_order": "none"}, "notes_on_the_results": {"notes": ["The free electrons' plasma energy is 4.29 eV (4.9 across c and 2.7 along c). The plasmon is given for light polarised across c, where the crystal conducts best. That polarisation's ε₁ first rises through zero at 1.44 eV, but with an ε₂ of 26 that is too damped to count as a plasmon. The lowest zero that is sharp, or has little loss, is the plasmon at 12.41 eV.", "Up to 8 eV, the mean ε₂ of the transitions between bands has local peaks of 32 at 0.7 eV and 28 at 2.4 eV. For light polarised across c, the ε₂ of the transitions between bands is already over 1 at 0.3 eV, the lowest energy that is looked at, so no onset is given. A clear window, in which it stays under 1 just above the plasmon, is looked for only where the plasmon lies under 5 eV.", "The absorption of a small sphere of it in water has no strong, clear peak between 0.5 and 5 eV, but rises to 77 μm² per μm³ by 5 eV. The sphere's plasmon needs ε₁ near −3.5 and a small ε₂.", "From 0.41 eV to 1.44 eV, ε₁ is negative for one polarisation and positive for another, and that is the widest of several such stretches. But to count as hyperbolic it has to be larger in size than ε₂ in both, and no such range is 0.05 eV wide. Within that stretch it comes nearest at 0.69 eV, where ε is −17 + 45i across c and 9.2 + 24i along c."]}, "run_times": {"this_property": ["r²SCAN single point with independent-particle optics (5 atoms, 512 k-points, 51 bands, k·p interpolation between the k-points): 91 s on 4 vCPUs (Intel Xeon)."]}}